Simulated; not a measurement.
{"formula": "Zn3(BO3)(PO4)", "space_group": "Cm", "property": "second-order optical susceptibility", "method": {"name": "r²SCAN perturbation theory to third order, for the electrons at low frequency with the ions held", "program": "The DFT code, with our own scripts for the figures over directions", "known_error": "In our tests on 17 crystals with gaps over 1.5 eV in r²SCAN, a main entry was typically 15% from the one measured with infrared light and at worst 3 times it, in NaNO₂, and small entries were far rougher."}, "notes": ["The response has local fields but no excitons, and keeps r²SCAN's own gap, which is about 4.0 eV on its k-mesh, though a mesh can miss the band edges.", "d is half of χ⁽²⁾, in Voigt's notation with x along a, y along b and z normal to both. Symmetry, and Kleinman's at low frequency, gives the entries that aren't listed, and all change sign in the inverted crystal.", "A powder's d is Kurtz and Perry's root mean square over orientations, which ignores phase matching. The largest d is a size, without its sign.", "Miller's ratio is the powder's d over the cube of the mean linear susceptibility.", "r²SCAN can make the gap of an oxide of Zn far too narrow and the electrons' response too large, as in our tests it made ZnO's d₃₃ three times what Zu et al. (arXiv:2304.14532) measured.", "The remaining notes are on the crystal's structure and ground state.", "The gap in r²SCAN is typically 20 to 30% too narrow, by our tests."], "values": {"powder_d_pm_per_V": 0.54, "largest_d_with_pump_and_harmonic_polarised_alike_pm_per_V": 0.99, "light_polarised_for_that_d": "at θ = 33° from z and φ = 180° from x", "d_pm_per_V": {"d11": -0.77, "d13": 0.62, "d31": -0.35, "d33": -0.22, "d32": 0.19, "d12": 0.18}, "refractive_indices_for_light_polarised": {"along b": 1.741, "at θ = 12° from z and φ = 0° from x": 1.759, "at θ = 78° from z and φ = 180° from x": 1.764}, "miller_ratio_pm_per_V": 0.06}, "structure": {"cell": {"a": 9.727, "b": 12.738, "c": 4.891, "beta": 119.86}, "sites": [["Zn", "4b", 0, 0.1089, 0], ["Zn", "4b", 0.02, 0.363, 0.9976], ["Zn", "4b", 0.1911, 0.2493, 0.6926], ["B", "4b", 0.3603, 0.287, 0.3623], ["P", "2a", 0.1953, 0, 0.6937], ["P", "2a", 0.6498, 0, 0.6013], ["O", "2a", 0.0482, 0, 0.3604], ["O", "2a", 0.1471, 0, 0.95], ["O", "2a", 0.5678, 0, 0.2373], ["O", "2a", 0.8303, 0, 0.7387], ["O", "4b", 0.0996, 0.4003, 0.7034], ["O", "4b", 0.2087, 0.2825, 0.3156], ["O", "4b", 0.2918, 0.1005, 0.7286], ["O", "4b", 0.3864, 0.2798, 0.1091], ["O", "4b", 0.4886, 0.294, 0.6638]], "relaxed_in": "r²SCAN", "starting_structure": "a measured one from the Crystallography Open Database"}, "ground_state": {"method": "r²SCAN", "program": "dft", "energy_above_hull_meV_per_atom": 5, "magnetic_order": "none"}, "run_times": {"this_property": ["r²SCAN DFPT Raman tensors and χ⁽²⁾ with their ground state (24 atoms, 16 k-points, 45-point k-mesh for the density and further k-points of its own for the field's response): 2.2 min on 16 vCPUs (AMD EPYC)."]}}